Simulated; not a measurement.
{"formula": "InAlN2", "space_group": "I-42d", "property": "self-trapping of a carrier as a small polaron", "of": {"carrier": "electron"}, "method": {"name": "r²SCAN supercell at one k-point, searched from several distortions in PBEsol, with the carrier's self-interaction avoided by taking its energy from an orbital of the distorted, neutral cell and its forces from a run with a twentieth of it", "program": "VASP 6.6.1, with our DFT code for the permittivities", "known_error": "In 34 cases in oxides and halides, of which only three were free holes, it agreed with measurement on whether a carrier traps itself."}, "notes": ["A starting distortion around a single atom was calculated for In, and for no other element.", "The remaining notes are on the crystal's structure and ground state.", "The gap in r²SCAN is typically 20 to 30% too narrow, by our tests."], "values": {"trapping_energy_eV": 0.0}, "structure": {"cell": {"a": 4.707, "c": 9.184}, "sites": [["In", "4a", 0, 0, 0], ["Al", "4b", 0, 0, 0.5], ["N", "8d", 0.2985, 0.25, 0.125]], "relaxed_in": "r²SCAN", "starting_structure": "a calculated one from the Alexandria database"}, "ground_state": {"method": "r²SCAN", "program": "our DFT code", "energy_above_hull_meV_per_atom": 35, "magnetic_order": "none"}, "notes_on_the_results": {"notes": ["The supercell has 80 atoms, and its images lie 10.3 Å apart. In that cell, at one mean-value k-point, away from Γ, VASP relaxed two starting distortions with PBEsol, in which none bound the electron, and then the likeliest of them with r²SCAN. In r²SCAN, at that k-point, the undistorted cell's lowest empty orbital is 72% on N and 24% on In, counting only what lies within spheres about the atoms, which would miss much of it if it is s-like.", "No self-trapped electron was found. From the likeliest starting structure it spread too far to count as localised in both functionals, even when the forces that it exerts on the atoms were artificially increased. So the trapping energy is given as 0. A large polaron, wider than the cell, isn't ruled out.", "The remaining notes are on the crystal's structure and ground state.", "Another structure of this formula, one from the Materials Project in space group Pna2_1, lies 22 meV per atom below the crystal."]}, "run_times": {"this_property": ["Our DFT code, r²SCAN single point (8 atoms, 5×5×5 k-mesh): 5 s on 4 vCPUs (AMD EPYC).", "Our DFT code, r²SCAN DFPT Γ-point phonons, permittivity and Born charges with their ground state (8 atoms, 128 k-points, further k-points of its own for the field's response): 21 s on 16 vCPUs (AMD EPYC)."]}}